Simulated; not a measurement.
{"formula": "SrAl2As2", "space_group": "R-3m", "property": "spin–orbit splittings at the band edges", "method": {"name": "r²SCAN with spin–orbit coupling", "program": "dft", "known_error": "In our tests on 11 semiconductors with no atom heavier than tellurium, r²SCAN's split-off energies were typically 5% under the measured ones (in Carrier and Wei, arXiv:cond-mat/0403409), while its gaps are usually too narrow, and its spin splittings have had only one test against measurement (Sakano et al., arXiv:1205.3005)."}, "notes": ["The bands, and so the gap, were made self-consistent with spin–orbit coupling, with no atom moved.", "The crystal has an inversion, which with time reversal keeps every level twofold, so no band's spins are split.", "Coordinates of k are in the reciprocal axes of the conventional cell."], "caution": "The crystal's structure or ground state is in some doubt; see the notes after the results.", "structure": {"cell": {"a": 4.035, "c": 26.136}, "sites": [["Sr", "3a", 0, 0, 0], ["Al", "6c", 0, 0, 0.4511], ["As", "6c", 0, 0, 0.2538]], "relaxed_in": "r²SCAN+rVV10", "starting_structure": "a calculated one from the Alexandria database"}, "values": {"r²SCAN_gap_without_the_coupling_eV": 0.37, "r²SCAN_gap_with_the_coupling_eV": 0.36, "valence_top_at": "zone-boundary point k = (0, 0, 1.5)", "conduction_bottom_at": "zone-boundary point k = (0, 0.5, 1)", "valence_spin_splitting_meV": 0, "valence_spin_splitting_coefficient_α_eV_Å": 0, "conduction_spin_splitting_meV": 0, "conduction_spin_splitting_coefficient_α_eV_Å": 0}, "ground_state": {"method": "r²SCAN+rVV10", "program": "dft", "energy_above_hull_meV_per_atom": 47, "magnetic_order": "none"}, "notes_on_the_results": {"notes": ["Without the coupling, neither edge is a threefold level that lies clear of the other bands, so no split-off energy is given.", "The remaining notes are on the crystal's structure and ground state.", "Another structure of this formula, one built by analogy with a form of SrGa₂As₂, in space group P2/m, lies 7 meV per atom below the crystal.", "In r²SCAN+rVV10, a gap as narrow as this crystal's is often half the real one, or less."]}, "run_times": {"this_property": ["r²SCAN single point, 2 runs (5 atoms): 5 s (100 k-points) and 8 s (392 k-points) on 4 vCPUs (AMD EPYC).", "r²SCAN single point with band energies, 2 runs (5 atoms, 242 k-points): 3 s (bands at 9 k-points) and 8 s (bands at 104 k-points) on 4 vCPUs (AMD EPYC).", "r²SCAN+SOC single point with band energies (5 atoms, 121 k-points, with a search for the band edges over many further k-points): 7 s on 16 vCPUs (AMD EPYC).", "Together these used 3.5 vCPU-minutes."]}}